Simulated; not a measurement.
{"formula": "TiNi", "space_group": "Pm-3m", "property": "relaxed structure and ground state", "method": {"name": "HSEsol", "program": "dft", "in_general": "The crystal is relaxed with density functional theory in a plane-wave PAW code, using HSEsol, a hybrid of PBEsol with a quarter of exact exchange at short range, with spin. DFT starts from a learned potential's guess (PET-MAD or PET-OMat) where that lies near the starting structure, and from the starting structure too where the guess goes far. A few collinear magnetic orders are tried wherever a moment survives, and the relaxation keeps the starting symmetry unless such an order lowers it. All this is at 0 K, for perfectly ordered crystals, without zero-point energy, spin–orbit coupling, a Hubbard U or long-range dispersion forces. Here r²SCAN relaxes each crystal first and searches its magnetic orders. HSEsol then relaxes it again on a coarser k-mesh, and its energy is corrected to the usual mesh by the change that r²SCAN shows between the two. In HSE06, where we tested it, that leaves an error of about 2 meV per atom in an insulator, and up to 20 in a metal. Where both functionals give a crystal no moments and a gap of over 0.15 eV, and r²SCAN shows that the coarser mesh displaces its structure, that is corrected in the same way.", "caveats": ["Elemental Ni's magnetic order and energy are in doubt, since its d orbitals have several states. In our tests in HSE06, a ferromagnet of lower symmetry lay 0.05 eV per atom below the cubic one that was compared.", "HSEsol keeps HSE06's screening length, which HSE06's authors chose partly by its agreement with 13 solids' measured band gaps."]}, "notes": ["HSEsol began from r²SCAN's result, and ran on a coarser k-mesh. Its energy is corrected to the usual mesh by the change that r²SCAN shows between the two, which in a metal leaves it uncertain by 5 to 20 meV per atom.", "Elemental Ni's magnetic order and energy are in doubt, since its d orbitals have several states. In our tests in HSE06, a ferromagnet of lower symmetry lay 0.05 eV per atom below the cubic one that was compared."], "caution": "Some of these results are doubtful; see the notes after them.", "values": {"volume_Å3_per_atom": 13.37, "density_g_per_cm3": 6.62, "formation_energy_eV_per_atom": -0.403, "band_gap_eV": 0.0, "magnetic_order": "ferromagnetic", "net_spin_moment_μB_per_formula_unit": 2.01, "largest_atomic_spin_moment_μB": 1.16}, "structure": {"cell": {"a": 2.99}, "sites": [["Ti", "1a", 0, 0, 0], ["Ni", "1b", 0.5, 0.5, 0.5]], "relaxed_in": "HSEsol", "starting_structure": "a calculated one from the Materials Project", "before_relaxation": {"space_group": "Pm-3m", "cell": {"a": 2.988}, "sites": [["Ti", "1a", 0, 0, 0], ["Ni", "1b", 0.5, 0.5, 0.5]]}}, "notes_on_the_results": {"notes": ["Relaxed TiNi: space group Pm-3m, 2 atoms in the primitive cell, 13.37 Å³ per atom, 6.62 g/cm³", "Neighbours: Ti has 8 Ni at 2.59 Å and 6 Ti at 2.99 Å. Ni has 8 Ti at 2.59 Å and 6 Ni at 2.99 Å.", "Formation energy: −0.403 eV per atom, from ω-Ti (space group P6/mmm, ferrimagnetic in the lowest state that our search found in HSEsol, unlike the real metal; HSEsol puts this form 27 meV per atom lower than hcp Ti) and ferromagnetic fcc Ni (space group Fm-3m).", "Magnetism: ferromagnetic, with a net moment of 2.01 μB per formula unit (μ₀M = 0.875 T). The moments within atomic spheres, whose radii are about 0.4 of each atom's shortest bond and so grow with it, are Ti 0.69, Ni 1.16 μB. r²SCAN gives smaller moments or none. These came from a start with parallel high spins in HSEsol, which ended 128 meV per atom below its run from r²SCAN's state, before any atom moved. Opposed spins of that size weren't tried, so they may lie lower.", "The d or f electrons can settle in several states. Started with a U on them, they end 128 meV per atom lower than from the usual start, before HSEsol moves any atom, and that state is given. The U itself isn't in the result. In a magnetic alloy or element, HSEsol has several states of the d orbitals, and one of lower symmetry may lie below this one. In our tests in HSE06 one did in four of eight such metals, by 0.04 to 0.21 eV per atom.", "r²SCAN had relaxed the crystal to 13.34 Å³ per atom.", "Band gap (HSEsol): none, so it is a metal."], "on_the_method": {"caveats": ["The U itself isn't in the result. In a magnetic alloy or element, HSEsol has several states of the d orbitals, and one of lower symmetry may lie below this one. In our tests in HSE06 one did in four of eight such metals, by 0.04 to 0.21 eV per atom."]}}, "run_times": {"this_calculation": ["r²SCAN single point, 16 runs: from 3 s (2 atoms, 2,048 k-points, light settings) to 10 s (2 atoms, 8,788 k-points, spin-polarised) on 4 vCPUs (AMD EPYC), summing to 95 s.", "r²SCAN relaxation, 3 runs (2 atoms, 4 steps): from 7 s (8,788 k-points) to 10 s (3,456 k-points, spin-polarised) on 4 vCPUs (AMD EPYC), summing to 25 s.", "HSEsol single point, 3 runs (2 atoms, 1,458 k-points): from 40 s to 74 s (spin-polarised) on 16 vCPUs, summing to 2.8 min.", "HSEsol relaxation (2 atoms, 1,458 k-points, spin-polarised, 3 steps): 1.7 min on 16 vCPUs (AMD EPYC).", "Together these used 80 vCPU-minutes."]}}